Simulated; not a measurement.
{"material": "amorphous Nb₁O₁.₅₂N₀.₆₅ on Ge", "family": "amorphous insulators on silicon, germanium and other cubic channels", "design": {"channel": "Ge", "host": "Nb", "guest": null, "share": 0.1, "nitrogen": 0.3}, "what": "one periodic stack of amorphous Nb₁O₁.₅₂N₀.₆₅ and Ge(001), with two interfaces", "formula": "Nb40Ge88N30O71", "method": "A stack is periodic, with two abrupt interfaces on Ge(001), and has no native oxide, interlayer, hydrogen or fixed charge. The insulator has just enough extra anions to take the electrons of the faces' cut bonds. The insulator was melted and quenched between the faces by the learned potential PET-MAD, with every mass set to 25 u, under restraints that keep the channel whole, its back bonds free of anions, the anions apart and the film unpolarised. Then r²SCAN relaxed it for up to about eight steps at one k-point, with the channel's inner planes held, and lined up the two sides by the potentials at their atoms. The insulator's edges are medians over 6 cells of the glass alone, which PET-MAD quenched and r²SCAN relaxed. They are from PBE0 with 1/ε∞ of exact exchange, in one snapshot of PET-MAD's zero-point and 300 K vibrations. The channel's edges are HSE06's at r²SCAN's lattice, with the valence edge raised as spin–orbit coupling raises r²SCAN's. The code is our DFT code, but for the channel's lattice and spin–orbit shift and the glass's ε∞, which are VASP's.", "check_against_measurements": {"summary": "This method failed its check, against internal photoemission from one group on 12 channels and photoemission from seven groups on silicon. Between channels, a change in the insulator's conduction edge over the channel's valence edge was 0.68 eV off (root mean square), where 0.5 was allowed and predicting no change gives 0.70. A change of insulator was 0.69 eV off for electrons, against 0.64, and 0.87 for holes, against 0.92. Without silica, both were about twice as far off as predicting no change. Against internal photoemission, the conduction edges of insulators other than silica lay 0.5 eV too low on silicon, on average, and 0.5 eV too high on germanium. Barriers for holes were 0.7 eV too high on average, and Al₂O₃'s and HfO₂'s on silicon 0.9 to 2.3 eV too high. Nine of the alloy channels weren't compared, SiGe among them. The channel's gap, which the barrier for electrons subtracts, is unchecked, as are the density, the permittivity and the bonds.", "properties": {}}, "caveats": ["The potential feels no long-range field, and it sets where the ions near the interface end up, and so the interface's dipole. Melting eight pairs again in r²SCAN moved their mean barriers by up to 0.7 eV, and the standard errors leave that out.", "A stack has a gap if r²SCAN gives it over 0.3 eV at its one k-point. The others are averaged in, and the mean is unsound if they are the majority.", "By our own rule, a cell is partly crystallised if its cations' strongest Bragg peak is over half a perfect crystal's. Glassy ones have 0.15 to 0.4 of it, and some lie between.", "The hybrid's gaps of these glasses can miss those of real films by about 2 eV either way. Silica's is 9.9 eV against a measured 8.9 (Afanas'ev and Stesmans, 2000)."], "this_stack": {"electron_barrier_ev": 0.755, "hole_barrier_ev": 2.231, "r2scan_gap_at_one_k_point_ev": 0.579}, "mean_of_all_stacks": {"electron_barrier_ev": 0.713, "hole_barrier_ev": 2.273, "percent_with_a_gap": 90.0}, "partly_crystallised": false, "strongest_bragg_peak_of_the_cations": 0.209, "mean_atom_of_the_channel_faces": {"bonds_to_insulator_anions": 1.938, "bonds_to_insulator_cations": 0.0, "bonds_along_the_face": 0.0, "share_with_under_four_bonds": 0.062}, "largest_force_left_ev_angstrom": 0.083, "quench_ps": 14.1, "structure_from_learned_potential": {"lattice_angstrom": [[11.361, 0.0, 0.0], [0.0, 11.361, 0.0], [0.0, 0.0, 33.612]], "sites_fractional": [["Ge", 0.9624, 0.9662, 0.431], ["Ge", 0.2692, 0.2785, 0.428], ["Ge", 0.0327, 0.5178, 0.437], ["Ge", 0.2402, 0.7254, 0.4199], ["Ge", 0.5284, 0.0247, 0.422], ["Ge", 0.7295, 0.2337, 0.4184], ["Ge", 0.4899, 0.4919, 0.4239], ["Ge", 0.7392, 0.7664, 0.4267], ["Ge", 0.1213, 0.3808, 0.3846], ["Ge", 0.3702, 0.1272, 0.3848], ["Ge", 0.1162, 0.8732, 0.3854], ["Ge", 0.3755, 0.618, 0.3766], ["Ge", 0.6204, 0.3765, 0.3789], ["Ge", 0.8771, 0.1156, 0.3827], ["Ge", 0.6272, 0.88, 0.3777], ["Ge", 0.873, 0.6198, 0.3903], ["Ge", 0.0003, 0.2491, 0.3414], ["Ge", 0.2456, 0.9984, 0.3419], ["Ge", 0.9952, 0.7453, 0.3419], ["Ge", 0.2452, 0.4949, 0.3376], ["Ge", 0.4945, 0.2472, 0.3388], ["Ge", 0.7533, 0.0025, 0.337], ["Ge", 0.4998, 0.751, 0.3381], ["Ge", 0.754, 0.5018, 0.3408], ["Ge", 0.125, 0.125, 0.2958], ["Ge", 0.375, 0.375, 0.2958], ["Ge", 0.125, 0.625, 0.2958], ["Ge", 0.375, 0.875, 0.2958], ["Ge", 0.625, 0.125, 0.2958], ["Ge", 0.875, 0.375, 0.2958], ["Ge", 0.625, 0.625, 0.2958], ["Ge", 0.875, 0.875, 0.2958], ["Ge", 0.0, 0.0, 0.2535], ["Ge", 0.25, 0.25, 0.2535], ["Ge", 0.0, 0.5, 0.2535], ["Ge", 0.25, 0.75, 0.2535], ["Ge", 0.5, 0.0, 0.2535], ["Ge", 0.75, 0.25, 0.2535], ["Ge", 0.5, 0.5, 0.2535], ["Ge", 0.75, 0.75, 0.2535], ["Ge", 0.125, 0.375, 0.2113], ["Ge", 0.375, 0.125, 0.2113], ["Ge", 0.125, 0.875, 0.2113], ["Ge", 0.375, 0.625, 0.2113], ["Ge", 0.625, 0.375, 0.2113], ["Ge", 0.875, 0.125, 0.2113], ["Ge", 0.625, 0.875, 0.2113], ["Ge", 0.875, 0.625, 0.2113], ["Ge", 0.0, 0.25, 0.169], ["Ge", 0.25, 0.0, 0.169], ["Ge", 0.0, 0.75, 0.169], ["Ge", 0.25, 0.5, 0.169], ["Ge", 0.5, 0.25, 0.169], ["Ge", 0.75, 0.0, 0.169], ["Ge", 0.5, 0.75, 0.169], ["Ge", 0.75, 0.5, 0.169], ["Ge", 0.125, 0.125, 0.1268], ["Ge", 0.375, 0.375, 0.1268], ["Ge", 0.125, 0.625, 0.1268], ["Ge", 0.375, 0.875, 0.1268], ["Ge", 0.625, 0.125, 0.1268], ["Ge", 0.875, 0.375, 0.1268], ["Ge", 0.625, 0.625, 0.1268], ["Ge", 0.875, 0.875, 0.1268], ["Ge", 0.0109, 0.9904, 0.0838], ["Ge", 0.2431, 0.2555, 0.0866], ["Ge", 0.0062, 0.4964, 0.0823], ["Ge", 0.2581, 0.7469, 0.0816], ["Ge", 0.5062, 0.9947, 0.0838], ["Ge", 0.7596, 0.2426, 0.0838], ["Ge", 0.506, 0.5009, 0.0847], ["Ge", 0.7576, 0.747, 0.0847], ["Ge", 0.1325, 0.3736, 0.0379], ["Ge", 0.3648, 0.123, 0.0501], ["Ge", 0.1412, 0.8754, 0.0377], ["Ge", 0.401, 0.6356, 0.0389], ["Ge", 0.6376, 0.3761, 0.0453], ["Ge", 0.8876, 0.1135, 0.042], ["Ge", 0.6513, 0.8814, 0.0413], ["Ge", 0.8861, 0.6272, 0.0414], ["Ge", 0.0273, 0.2154, 0.9984], ["Ge", 0.2492, 0.03, 0.9968], ["Ge", 0.0018, 0.7592, 0.9966], ["Ge", 0.3053, 0.4721, 0.0029], ["Ge", 0.4928, 0.2519, 0.0141], ["Ge", 0.8027, 0.9747, 0.9927], ["Ge", 0.5562, 0.7472, 0.9948], ["Ge", 0.7407, 0.5183, 0.002], ["N", 0.4744, 0.652, 0.8092], ["Nb", 0.1316, 0.7829, 0.5859], ["O", 0.565, 0.9806, 0.8942], ["N", 0.6184, 0.7356, 0.4614], ["Nb", 0.6727, 0.4428, 0.7151], ["O", 0.6961, 0.298, 0.758], ["Nb", 0.9784, 0.8604, 0.9126], ["Nb", 0.1207, 0.1921, 0.9132], ["Nb", 0.2519, 0.6404, 0.5027], ["O", 0.079, 0.0107, 0.7259], ["N", 0.6318, 0.0428, 0.7839], ["O", 0.1664, 0.8783, 0.9014], ["O", 0.3892, 0.3753, 0.4362], ["N", 0.0172, 0.03, 0.4762], ["Nb", 0.8851, 0.3877, 0.9161], ["O", 0.8026, 0.4577, 0.9586], ["Nb", 0.706, 0.2718, 0.5831], ["O", 0.2679, 0.5481, 0.9572], ["N", 0.7488, 0.047, 0.9474], ["Nb", 0.4907, 0.7996, 0.4874], ["N", 0.0095, 0.853, 0.6182], ["O", 0.8488, 0.8655, 0.4469], ["O", 0.2716, 0.7898, 0.8313], ["O", 0.5456, 0.8435, 0.5416], ["Nb", 0.2947, 0.2653, 0.7601], ["O", 0.0387, 0.4493, 0.9401], ["Nb", 0.52, 0.0247, 0.9494], ["Nb", 0.84, 0.205, 0.7441], ["Nb", 0.3961, 0.5566, 0.7639], ["O", 0.1448, 0.5756, 0.7013], ["O", 0.6861, 0.8162, 0.734], ["O", 0.5794, 0.3956, 0.595], ["Nb", 0.5893, 0.9541, 0.739], ["O", 0.987, 0.2298, 0.7134], ["Nb", 0.3525, 0.2899, 0.6675], ["Nb", 0.1393, 0.3621, 0.5142], ["N", 0.3698, 0.9919, 0.9638], ["N", 0.9826, 0.0231, 0.908], ["N", 0.4062, 0.3563, 0.9814], ["O", 0.0972, 0.8976, 0.5427], ["O", 0.5658, 0.2108, 0.8418], ["O", 0.1715, 0.262, 0.7982], ["N", 0.3284, 0.4358, 0.6391], ["Nb", 0.236, 0.9631, 0.861], ["O", 0.4208, 0.6408, 0.7222], ["Nb", 0.1531, 0.4677, 0.6218], ["O", 0.4716, 0.1883, 0.9211], ["O", 0.7575, 0.0622, 0.8593], ["O", 0.0144, 0.2368, 0.529], ["O", 0.1252, 0.2813, 0.6543], ["O", 0.1544, 0.6329, 0.6135], ["Nb", 0.2938, 0.035, 0.6011], ["Nb", 0.4522, 0.7961, 0.5845], ["O", 0.1928, 0.0314, 0.6475], ["O", 0.0179, 0.7748, 0.8565], ["O", 0.1089, 0.7985, 0.7714], ["N", 0.438, 0.4226, 0.8177], ["O", 0.9201, 0.034, 0.5643], ["Nb", 0.8079, 0.729, 0.7576], ["O", 0.4831, 0.9552, 0.4666], ["O", 0.505, 0.3257, 0.6763], ["N", 0.9966, 0.2548, 0.8759], ["Nb", 0.8425, 0.503, 0.8222], ["O", 0.76, 0.9415, 0.6344], ["O", 0.9902, 0.46, 0.6452], ["O", 0.234, 0.6032, 0.7804], ["N", 0.6686, 0.4524, 0.8278], ["O", 0.233, 0.3274, 0.9151], ["O", 0.9697, 0.108, 0.6503], ["Nb", 0.8648, 0.3173, 0.5098], ["O", 0.1714, 0.5878, 0.8714], ["N", 0.842, 0.2841, 0.6137], ["N", 0.0556, 0.7084, 0.9468], ["O", 0.7897, 0.6651, 0.808], ["O", 0.0165, 0.59, 0.7978], ["Nb", 0.9132, 0.9829, 0.6172], ["O", 0.594, 0.8544, 0.8372], ["N", 0.9146, 0.8738, 0.9719], ["O", 0.7961, 0.3118, 0.4583], ["O", 0.2172, 0.2535, 0.4778], ["Nb", 0.6435, 0.8177, 0.8968], ["O", 0.7591, 0.2031, 0.5339], ["O", 0.7793, 0.0809, 0.7214], ["O", 0.3993, 0.9744, 0.8413], ["O", 0.3883, 0.6963, 0.5333], ["O", 0.6393, 0.6194, 0.9815], ["N", 0.0147, 0.4314, 0.4846], ["Nb", 0.0532, 0.0501, 0.5282], ["O", 0.213, 0.0934, 0.5581], ["Nb", 0.6004, 0.9982, 0.6327], ["Nb", 0.5608, 0.3249, 0.7991], ["Nb", 0.0103, 0.2481, 0.8178], ["Nb", 0.3977, 0.329, 0.9235], ["O", 0.4566, 0.9921, 0.5945], ["Nb", 0.1319, 0.5735, 0.9267], ["Nb", 0.0233, 0.9615, 0.7754], ["O", 0.2661, 0.4764, 0.5052], ["O", 0.7682, 0.2774, 0.9039], ["Nb", 0.535, 0.5337, 0.8491], ["N", 0.6353, 0.1438, 0.6091], ["N", 0.284, 0.8539, 0.596], ["O", 0.6307, 0.1305, 0.4407], ["O", 0.4767, 0.4517, 0.898], ["N", 0.2653, 0.185, 0.7113], ["O", 0.8051, 0.3424, 0.6956], ["N", 0.9123, 0.3624, 0.7969], ["Nb", 0.0934, 0.6416, 0.7445], ["O", 0.3138, 0.4089, 0.7366], ["O", 0.5391, 0.4458, 0.7494], ["Nb", 0.1179, 0.1289, 0.6853], ["O", 0.128, 0.992, 0.8181], ["O", 0.7535, 0.5596, 0.7392], ["O", 0.9507, 0.2394, 0.9514], ["O", 0.8853, 0.8711, 0.7764], ["N", 0.2278, 0.1138, 0.8832], ["N", 0.3343, 0.7515, 0.4632], ["O", 0.1345, 0.6804, 0.5376], ["Nb", 0.937, 0.3111, 0.6571], ["Nb", 0.8345, 0.1169, 0.9073], ["N", 0.1457, 0.6257, 0.4501], ["O", 0.8101, 0.8215, 0.8982], ["O", 0.5938, 0.6664, 0.8855], ["O", 0.569, 0.1322, 0.9908], ["O", 0.5597, 0.8261, 0.6249], ["N", 0.1444, 0.4067, 0.573], ["O", 0.9381, 0.691, 0.726], ["O", 0.6165, 0.5245, 0.6698], ["O", 0.4663, 0.6285, 0.6053], ["N", 0.4536, 0.8822, 0.7603], ["O", 0.3593, 0.1779, 0.6275], ["Nb", 0.4972, 0.488, 0.6303], ["Nb", 0.4411, 0.8221, 0.8114], ["N", 0.5737, 0.84, 0.9504], ["Nb", 0.6033, 0.0494, 0.8388], ["O", 0.4435, 0.2144, 0.7727], ["O", 0.8011, 0.4221, 0.5418], ["N", 0.888, 0.5021, 0.8742], ["Nb", 0.128, 0.6917, 0.8293], ["N", 0.938, 0.119, 0.7869], ["N", 0.1465, 0.1335, 0.9722], ["O", 0.554, 0.0211, 0.6863]]}, "structure_after_r2scan": {"lattice_angstrom": [[11.361, 0.0, 0.0], [0.0, 11.361, 0.0], [0.0, 0.0, 33.612]], "sites_fractional": [["Ge", 0.9617, 0.9739, 0.4284], ["Ge", 0.2604, 0.2741, 0.4277], ["Ge", 0.0323, 0.5221, 0.4341], ["Ge", 0.2447, 0.7245, 0.4176], ["Ge", 0.5262, 0.0287, 0.4194], ["Ge", 0.7236, 0.2414, 0.4155], ["Ge", 0.4854, 0.486, 0.4382], ["Ge", 0.7371, 0.773, 0.4262], ["Ge", 0.1209, 0.3819, 0.3832], ["Ge", 0.3662, 0.1285, 0.3834], ["Ge", 0.1173, 0.8739, 0.3833], ["Ge", 0.3897, 0.6084, 0.3788], ["Ge", 0.6079, 0.3903, 0.3793], ["Ge", 0.8741, 0.1217, 0.3803], ["Ge", 0.6245, 0.8808, 0.3764], ["Ge", 0.8689, 0.6226, 0.39], ["Ge", 0.0013, 0.2509, 0.3399], ["Ge", 0.2458, 0.9984, 0.3404], ["Ge", 0.9937, 0.7448, 0.3418], ["Ge", 0.2501, 0.4982, 0.3386], ["Ge", 0.4951, 0.2504, 0.3393], ["Ge", 0.7525, 0.0022, 0.3367], ["Ge", 0.4977, 0.7488, 0.3378], ["Ge", 0.7518, 0.5009, 0.3404], ["Ge", 0.125, 0.125, 0.2958], ["Ge", 0.375, 0.375, 0.2958], ["Ge", 0.125, 0.625, 0.2958], ["Ge", 0.375, 0.875, 0.2958], ["Ge", 0.625, 0.125, 0.2958], ["Ge", 0.875, 0.375, 0.2958], ["Ge", 0.625, 0.625, 0.2958], ["Ge", 0.875, 0.875, 0.2958], ["Ge", 0.0, 0.0, 0.2535], ["Ge", 0.25, 0.25, 0.2535], ["Ge", 0.0, 0.5, 0.2535], ["Ge", 0.25, 0.75, 0.2535], ["Ge", 0.5, 0.0, 0.2535], ["Ge", 0.75, 0.25, 0.2535], ["Ge", 0.5, 0.5, 0.2535], ["Ge", 0.75, 0.75, 0.2535], ["Ge", 0.125, 0.375, 0.2113], ["Ge", 0.375, 0.125, 0.2113], ["Ge", 0.125, 0.875, 0.2113], ["Ge", 0.375, 0.625, 0.2113], ["Ge", 0.625, 0.375, 0.2113], ["Ge", 0.875, 0.125, 0.2113], ["Ge", 0.625, 0.875, 0.2113], ["Ge", 0.875, 0.625, 0.2113], ["Ge", 0.0, 0.25, 0.169], ["Ge", 0.25, 0.0, 0.169], ["Ge", 0.0, 0.75, 0.169], ["Ge", 0.25, 0.5, 0.169], ["Ge", 0.5, 0.25, 0.169], ["Ge", 0.75, 0.0, 0.169], ["Ge", 0.5, 0.75, 0.169], ["Ge", 0.75, 0.5, 0.169], ["Ge", 0.125, 0.125, 0.1268], ["Ge", 0.375, 0.375, 0.1268], ["Ge", 0.125, 0.625, 0.1268], ["Ge", 0.375, 0.875, 0.1268], ["Ge", 0.625, 0.125, 0.1268], ["Ge", 0.875, 0.375, 0.1268], ["Ge", 0.625, 0.625, 0.1268], ["Ge", 0.875, 0.875, 0.1268], ["Ge", 0.0072, 0.9929, 0.0833], ["Ge", 0.2392, 0.2566, 0.0861], ["Ge", 0.0018, 0.4978, 0.0826], ["Ge", 0.2547, 0.7488, 0.0812], ["Ge", 0.5009, 0.9981, 0.0838], ["Ge", 0.7545, 0.2466, 0.0836], ["Ge", 0.5025, 0.5031, 0.0841], ["Ge", 0.7513, 0.7504, 0.0846], ["Ge", 0.121, 0.3711, 0.0368], ["Ge", 0.3556, 0.121, 0.0487], ["Ge", 0.1333, 0.8745, 0.0364], ["Ge", 0.3914, 0.6327, 0.0372], ["Ge", 0.6276, 0.3745, 0.0432], ["Ge", 0.8774, 0.1132, 0.0417], ["Ge", 0.6382, 0.8805, 0.0404], ["Ge", 0.875, 0.6248, 0.0419], ["Ge", 0.0137, 0.2119, 0.9969], ["Ge", 0.237, 0.0309, 0.9947], ["Ge", 0.9865, 0.7573, 0.998], ["Ge", 0.2918, 0.4692, 0.0024], ["Ge", 0.4794, 0.2518, 0.0125], ["Ge", 0.7867, 0.9737, 0.994], ["Ge", 0.5441, 0.7474, 0.993], ["Ge", 0.7295, 0.5198, 0.0009], ["N", 0.4394, 0.6457, 0.8075], ["Nb", 0.1121, 0.792, 0.5816], ["O", 0.5616, 0.9852, 0.8899], ["N", 0.6167, 0.7493, 0.4614], ["Nb", 0.6384, 0.435, 0.7115], ["O", 0.6619, 0.2899, 0.7526], ["Nb", 0.9536, 0.8535, 0.9147], ["Nb", 0.0978, 0.18, 0.9103], ["Nb", 0.2456, 0.6456, 0.5012], ["O", 0.0475, 0.0128, 0.7207], ["N", 0.634, 0.0292, 0.7787], ["O", 0.1369, 0.8613, 0.9058], ["O", 0.382, 0.3671, 0.4329], ["N", 0.0099, 0.0483, 0.4723], ["Nb", 0.8645, 0.3851, 0.9136], ["O", 0.7894, 0.4573, 0.9572], ["Nb", 0.6745, 0.2755, 0.5825], ["O", 0.2481, 0.5377, 0.9558], ["N", 0.7356, 0.0441, 0.9481], ["Nb", 0.4852, 0.8091, 0.4862], ["N", 0.9884, 0.8691, 0.6113], ["O", 0.8488, 0.8737, 0.4434], ["O", 0.2306, 0.7768, 0.8249], ["O", 0.5247, 0.8606, 0.5408], ["Nb", 0.2662, 0.2604, 0.7592], ["O", 0.0212, 0.4383, 0.9363], ["Nb", 0.5005, 0.0271, 0.9447], ["Nb", 0.8108, 0.2011, 0.7391], ["Nb", 0.3636, 0.5524, 0.7618], ["O", 0.1289, 0.5978, 0.6939], ["O", 0.6492, 0.8037, 0.7309], ["O", 0.5501, 0.3982, 0.5918], ["Nb", 0.5584, 0.9439, 0.7384], ["O", 0.9602, 0.2331, 0.7096], ["Nb", 0.3253, 0.3013, 0.6694], ["Nb", 0.1291, 0.3666, 0.513], ["N", 0.3513, 0.9941, 0.959], ["N", 0.9637, 0.0146, 0.9081], ["N", 0.3893, 0.3523, 0.98], ["O", 0.0797, 0.9088, 0.538], ["O", 0.5571, 0.1957, 0.8355], ["O", 0.1351, 0.2614, 0.795], ["N", 0.305, 0.4443, 0.6384], ["Nb", 0.1901, 0.9352, 0.8602], ["O", 0.3885, 0.6426, 0.7221], ["Nb", 0.1308, 0.48, 0.6205], ["O", 0.4511, 0.1892, 0.9157], ["O", 0.7645, 0.0649, 0.8562], ["O", 0.9994, 0.2472, 0.5279], ["O", 0.1097, 0.2884, 0.6544], ["O", 0.1298, 0.6434, 0.6091], ["Nb", 0.2742, 0.0469, 0.6008], ["Nb", 0.4303, 0.8034, 0.5823], ["O", 0.1673, 0.0341, 0.6446], ["O", 0.9974, 0.7744, 0.854], ["O", 0.081, 0.7957, 0.7596], ["N", 0.4083, 0.412, 0.8166], ["O", 0.8979, 0.0425, 0.5586], ["Nb", 0.7766, 0.72, 0.7538], ["O", 0.4772, 0.9622, 0.464], ["O", 0.4806, 0.3297, 0.6766], ["N", 0.9702, 0.2468, 0.8746], ["Nb", 0.8129, 0.4983, 0.8194], ["O", 0.7389, 0.941, 0.6297], ["O", 0.9704, 0.4638, 0.6441], ["O", 0.1964, 0.5872, 0.7767], ["N", 0.6386, 0.446, 0.8249], ["O", 0.2153, 0.3117, 0.9117], ["O", 0.948, 0.1247, 0.643], ["Nb", 0.8533, 0.332, 0.5074], ["O", 0.1413, 0.5775, 0.8703], ["N", 0.8132, 0.3045, 0.6105], ["N", 0.0298, 0.695, 0.9488], ["O", 0.7565, 0.6591, 0.8044], ["O", 0.9802, 0.5877, 0.7954], ["Nb", 0.8874, 0.9954, 0.6116], ["O", 0.5698, 0.8565, 0.8344], ["N", 0.896, 0.8694, 0.9728], ["O", 0.7923, 0.3191, 0.4547], ["O", 0.2087, 0.2542, 0.4776], ["Nb", 0.62, 0.8138, 0.8947], ["O", 0.7336, 0.2306, 0.5321], ["O", 0.7635, 0.0829, 0.711], ["O", 0.3554, 0.9328, 0.853], ["O", 0.3797, 0.7004, 0.5321], ["O", 0.6341, 0.6251, 0.9791], ["N", 0.0135, 0.437, 0.4811], ["Nb", 0.0394, 0.0618, 0.5252], ["O", 0.1972, 0.1031, 0.5567], ["Nb", 0.5803, 0.9974, 0.6328], ["Nb", 0.5342, 0.321, 0.7963], ["Nb", 0.9769, 0.2418, 0.8154], ["Nb", 0.3757, 0.3268, 0.9222], ["O", 0.4362, 0.0006, 0.596], ["Nb", 0.1115, 0.5676, 0.9265], ["Nb", 0.9933, 0.9581, 0.7698], ["O", 0.2567, 0.4811, 0.5041], ["O", 0.7457, 0.2749, 0.9035], ["Nb", 0.5037, 0.5273, 0.847], ["N", 0.6191, 0.1427, 0.6089], ["N", 0.2639, 0.8629, 0.5922], ["O", 0.6285, 0.1348, 0.4373], ["O", 0.4459, 0.4558, 0.8961], ["N", 0.2384, 0.1803, 0.7109], ["O", 0.7769, 0.3426, 0.6923], ["N", 0.8793, 0.3569, 0.7941], ["Nb", 0.0665, 0.6422, 0.7387], ["O", 0.2893, 0.4002, 0.7313], ["O", 0.5079, 0.443, 0.7484], ["Nb", 0.0932, 0.1341, 0.6823], ["O", 0.0944, 0.9769, 0.8128], ["O", 0.7165, 0.5511, 0.7364], ["O", 0.9295, 0.2306, 0.9502], ["O", 0.8575, 0.8618, 0.7702], ["N", 0.1879, 0.095, 0.8767], ["N", 0.3316, 0.7568, 0.4621], ["O", 0.1224, 0.6913, 0.5326], ["Nb", 0.9116, 0.3158, 0.6541], ["Nb", 0.82, 0.1182, 0.9092], ["N", 0.1475, 0.6275, 0.4465], ["O", 0.7846, 0.8155, 0.8972], ["O", 0.5647, 0.6657, 0.8811], ["O", 0.5483, 0.1356, 0.9848], ["O", 0.5367, 0.8276, 0.6237], ["N", 0.126, 0.4159, 0.5718], ["O", 0.9036, 0.6721, 0.7224], ["O", 0.5871, 0.5273, 0.6672], ["O", 0.4403, 0.6344, 0.603], ["N", 0.42, 0.8907, 0.7641], ["O", 0.3334, 0.1875, 0.6291], ["Nb", 0.4707, 0.4947, 0.6276], ["Nb", 0.4111, 0.817, 0.8132], ["N", 0.5529, 0.8412, 0.9479], ["Nb", 0.6163, 0.0429, 0.8345], ["O", 0.4145, 0.2068, 0.7716], ["O", 0.8063, 0.4568, 0.5315], ["N", 0.8597, 0.499, 0.8715], ["Nb", 0.0938, 0.6739, 0.8274], ["N", 0.9107, 0.1151, 0.782], ["N", 0.1293, 0.1301, 0.9701], ["O", 0.5311, 0.0154, 0.6865]]}, "definitions": "The barrier for holes is the channel's valence edge less the insulator's, and that for electrons is the insulator's conduction edge less the channel's. By our own rule, the glass's valence edge passes over one filled level for every 20 anions, which in oxides usually puts it 0.2 to 0.7 eV under the highest, and with nitrogen can put it further. Its conduction edge passes over up to as many empty levels that are spread over fewer than ten atoms.", "run_times": ["r²SCAN and HSE06 on the channel's crystal in our DFT code (8 atoms): 44 s on 16 vCPUs (Intel Xeon).", "melt, quench and vibrations of the glass with PET-MAD, 6 runs (102 atoms): 967 to 1,585 s each on 4 vCPUs (AMD EPYC, Intel Xeon).", "r²SCAN relaxation of the glass in our DFT code, 6 runs (102 atoms): 136 to 446 s each on 16 vCPUs (AMD EPYC).", "levels of the glass in our DFT code, once with HSE06 and twice with dielectric-dependent PBE0, 6 runs (102 atoms): 248 to 392 s each on 16 vCPUs (AMD EPYC).", "melt and quench of the insulator on the channel with PET-MAD, 10 runs (229 atoms): 573 to 1,327 s each on 16 vCPUs (AMD EPYC, Intel Xeon).", "r²SCAN relaxation of the stack in our DFT code, 10 runs (229 atoms): 248 to 500 s each on 16 vCPUs (AMD EPYC)."]}